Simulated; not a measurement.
{"title": "A matched pair for the selective deposition of Mo: Mo(cht)(CO)₃, with butanal as the inhibitor, on Mo(110) and on SiO₂", "precursor": "Mo(cht)(CO)₃ [tricarbonyl(cycloheptatriene)molybdenum]", "inhibitor": "butanal", "co-reactant": "H₂ [hydrogen]", "series": ["Selective deposition: each precursor, after butanal, on two surfaces. The first is bare Mo(110), and the second is amorphous SiO₂ with 4.1 OH per nm²", "Selective deposition: Mo(cht)(CO)₃ [tricarbonyl(cycloheptatriene)molybdenum], after each inhibitor, on two surfaces. The first is bare Mo(110), and the second is amorphous SiO₂ with 4.1 OH per nm²"], "method": "Plane-wave PAW DFT, on periodic slabs. Learned potentials quenched any glass and proposed the poses and paths, and r²SCAN+rVV10 refined the lowest, so it gives the structures, bond lengths and charges. The other functionals' energies are single points on those structures, with hybrids only where the slab has a gap. A lower pose or path may exist, and only a few sorts of first reaction were searched. On a layer those were up to three sorts at what is left of the surface, and one attack on the inhibitor.", "known_errors": "Such calculations failed our test of whether they predict a measured selectivity. A kinetic rule, which we fixed beforehand, turned their energies into a call of growth on one surface, on the other, or with no selectivity. It was right for 22 of 50 published cases (44%), where always saying “no selectivity” is right for 25. Of the 25 selective cases it got 6 and had 3 backwards, and it called 9 of the other 25 selective. Where all the functionals agreed it was right for 19 of 38. On 24 further cases it got 11, as does that same guess. This tests the slabs, the energies and that rule together, and says nothing of any one energy's accuracy. The simpler comparisons of rates that are given here weren't tested themselves, and neither they nor the methods' agreement should be read as a forecast of whether or where a film grows. Each surface is one small, ideal patch, which is taken to stay as it is. A rate is that of the most reactive site that was found, however scarce, so a face with few such sites can seem as reactive as one with many. Steps, grain boundaries, dirt, later reactions, the precursor's decomposition in the gas and the growth of nuclei are left out, so a ratio of first steps' rates isn't a film's selectivity. This method's transition states missed our check against measurements: r²SCAN+rVV10 put 18 of 19, mostly of small molecules on silicon and metals, lower against the gas than experiments do, and was off by 0.38 eV on average (76% of their mean size, or 3.7 decades in a rate at 250 °C), and rev-vdW-DF2 by 0.30 eV (59%). A second check judged r²SCAN+rVV10's mean errors by pass marks that we fixed beforehand. Its measurements are mostly of small molecules, and its desorptions mostly of weakly bound ones, near 200 K. The 55 free-energy barriers to desorption from metals were 22% off, mostly too high, which passes, but is no better than guessing one value for all (rev-vdW-DF2 was 30% off, mostly too low, and misses). Without Au and Ag r²SCAN+rVV10's error is 32%, which would miss. The 31 on bare oxides and graphite were 18% off, which passes (rev-vdW-DF2 was 29% off, and misses). The 20 prefactors of desorption were 1.5 decades off, mostly too high, which only just passes, but is no better than guessing one value for all. The 16 free-energy barriers to a first reaction on metals were 26% off, mostly too low, which misses (rev-vdW-DF2 was 26% off, mostly too low, and misses). The 14 free-energy barriers to a layer's decomposition on metals were 51% off, mostly too high, which misses, and is no better than guessing one value for all (rev-vdW-DF2 was 50% off, and misses). The worst was four times too high, in a perfect layer that left its fragments no free site, and 3 more layers gave no value. The 10 chances that a precursor reacts at a collision were 4.2 decades off, too high in 8, which misses, and is no better than guessing one value for all (rev-vdW-DF2 was 4.0 decades off, too high in 8, and misses). About half of those references are our estimates from the dose that saturates a face, whereas the calculation is for its best site. The 12 chances that H₂ or CH₄ reacts at a collision with a metal were 1.6 decades off, too high in 12, which passes (rev-vdW-DF2 was 1.0 decades off, too high in 10, and passes). The 43 full layers' densities were 27% off, which misses. On metals the outcome was right for 42 of 43 molecules that react on heating, and 18 of 27 that leave whole, which misses. Another 5 of its slowest cases hadn't ended. No rate was checked for a precursor of Mo, Ru or Hf, on a native oxide, or for any precursor on a layer. The SiO₂ slab isn't in its lowest form. The values here count from the slab as it was prepared, unless they say otherwise.", "definitions": "Energies are electronic ones, in eV, with no zero-point term. A binding energy, a top and a reaction energy count from the surface and the molecule apart, and are negative where they lie lower. A reaction's top is its highest saddle, or what stands in for one, and its products may lie higher still. Its barrier is that top above the whole molecule's bound state, as it's given. No barrier was searched between that state and the gas or a path's start, so the desorption barrier is taken as the binding's size. A reaction's values are those of the site where its path was followed, and its product may lie lower at another. A table of the fastest reaction's rates takes each method's own fastest at each temperature. But on a layer each reaction's way in from the gas was followed too, and gives the top where it's the harder step. A layer's loss counts from the intact layer, with any co-reactant apart. It's that of one of the better-held molecules, so a weaker one may go sooner, and the last ones later. A method that has no value for it is given r²SCAN+rVV10's in the fates. Those and the uptakes are a freshly dosed layer's, before any co-reactant. A star marks what is bound to the surface, and ·H a molecule or ligand that has taken up a hydrogen.", "rates": {"about": "Rates are by transition-state theory, from each named method's energies on r²SCAN+rVV10's structures, with a value for each temperature. The spread is the range of the methods' logarithms. rev-vdW-DF2 and optB88-vdW are close kin, so their agreement shows little. Gases are ideal, with their translation, rigid rotation, symmetry number and spin. Calculated vibrations are r²SCAN+rVV10's harmonic ones, of the whole molecule and of the surface's light atoms that it engages. A small imaginary one counts as real, and any under 50 cm⁻¹ is raised to that. Estimated vibrations come from a rule of ours, which turns a gas's rigid motions into soft vibrations and is fitted to calculated ones, so their prefactors are only typical ones. On 919 calculated states, most of them outside that fit, it misses the free energy's thermal part by 12% on average (about 13-fold in a rate at 280 °C), and by far more with bulky ligands, so it's shifted to match a like calculated state where there is one. For a bulky precursor that is bonded or reacting on an insulator's layer, that shift instead comes from fits of ours to how tightly its structure is held, made on about 4,000 calculated states. With each face left out in turn, they miss those states' thermal part by 5% on average (about threefold in a rate at 250 °C). They're less sure in the most crowded states, and at a top that is no saddle. On a conductor's layer the same fits are used, and are less sure, since they were made on insulators. They're corrected there by half of their mean miss on the clean face, for that precursor or else for others. Every site is taken to cover 0.2 nm², to match the calculated one, to ignore its neighbours and to trap each molecule that strikes it while it's empty. Desorption follows from that by detailed balance. “At once” marks a constant over kT/h, about 10¹³ s⁻¹, where this theory fails and no spread is given. A reaction's rate is how fast an unreacted site is converted for good, if that were its only reaction. A product can fall back until its by-product leaves, or until a further step uses it up, which is assumed to take a second. Only the time that a site spends unreacted is counted, so a rate can exceed that step's. A layer's group that leaves as a molecule counts as lost only once it's in the gas. An H atom that splits off an arriving molecule on a metal is assumed not to return. The rate includes the wait for a molecule, so it can't exceed the collisions, and methods that all reach that limit may still differ on the barrier. Tunnelling, other conformers and a weakly bound molecule's free gliding are left out, so the spread isn't the whole error. These are single steps on an ideal face, and not rates of growth.", "celsius": [150, 250, 350], "pressures_Pa": {"precursor": 10, "inhibitor": 100, "co-reactant": 100}}, "surfaces": {"Mo(110)": {"is": "bare Mo(110)", "work_function_eV": {"r²SCAN+rVV10": 4.74}}, "SiO₂": {"is": "amorphous SiO₂ with 4.1 OH per nm²", "note": "This is one patch of 1.5 nm² of one glass, whose sites differ from each other and from other patches'. It has strained small rings, and hollows about 5 Å deep.", "slab's_band_edges_from_the_vacuum_eV": {"r²SCAN+rVV10": {"highest_filled": -8.15, "lowest_empty": -1.93}, "HSE06-D3(BJ)": {"highest_filled": -9.09, "lowest_empty": -1.75}}}}, "precursor_on_the_clean_surfaces": {"Mo(110)": {"cell": "1.12 nm², 64 atoms before the gas, 3×3 k-points and 540 eV", "doubts": ["Some of these results are doubtful; see the notes after them."], "whole_molecule": {"held_by": "4 bonds between its Mo and the face's Mo, 10 bonds between its C and the face's Mo and 4 bonds between its O and the face's Mo", "shortest_distances_Å": {"its Mo to the face's Mo": 2.72, "its C to the face's Mo": 2.2, "its O to the face's Mo": 2.12}, "its_most_stretched_bond": "Mo–C, by 48%", "bader_charge_of_the_bound_molecule_e": -2.9, "binding_energy_eV": {"r²SCAN+rVV10": -5.95, "rev-vdW-DF2": -5.33, "optB88-vdW": -4.95, "spread": "1.00 eV (17%)"}, "vibrations": "calculated", "desorption": {"log10_prefactor_per_second_at_250_C": 20.7, "log10_rate_constant_per_second": {"r²SCAN+rVV10": [-52.1, -38.1], "rev-vdW-DF2": [-44.7, -32.1, -23.7], "optB88-vdW": [-40.2, -28.5, -20.6]}}}, "fastest_reaction_by_r²SCAN+rVV10_at_250_C": {"equation": "Mo(cht)(CO)₃ → Mo(cht)(CO)₂* + CO*", "doubts": ["Some of these results are doubtful; see the notes after them."], "sort": "scission of its Mo–CO bond", "lengths_at_its_top_Å": {"Mo–C, parting": 2.58}, "bader_charge_of_the_gas's_atoms_at_its_end_e": -3.26, "reaction_energy_eV": {"r²SCAN+rVV10": -6.26, "rev-vdW-DF2": -5.57, "optB88-vdW": -5.29, "spread": "0.97 eV (15%)"}, "vibrations": "calculated", "log10_prefactor_per_second_at_250_C": 12.4, "notes_on_the_results": {"doubts": ["By r²SCAN+rVV10 at 250 °C its product mostly falls back, so its rate rests on the assumed further step, and would be higher if that is quicker, as when its parts move apart on the metal or one of them desorbs.", "One of its bonds parts where no saddle was located, so its saddle is that of another stage.", "Its reaction energy is that of a lower form of the product, to which no way was calculated."]}}, "notes_on_the_results": {"doubts": ["The bound molecule has a bond far longer than in the gas (Mo–C, by 48%), so it's only loosely called whole. Its binding, and the barriers that count from it, are those of a molecule that has already opened or partly come apart."]}}, "SiO₂": {"cell": "1.45 nm², 101 atoms before the gas, 1×1 k-points and 540 eV", "doubts": ["The loss of its triene wasn't among the sorts that were searched, and might be faster than any that is given."], "whole_molecule": {"held_by": "2 hydrogen bonds between its O and the face's H", "shortest_distances_Å": {"its O to the face's H": 1.8}, "its_most_stretched_bond": "Mo–C, by 3%", "bader_charge_of_the_bound_molecule_e": 0.03, "binding_energy_eV": {"r²SCAN+rVV10": -1.15, "rev-vdW-DF2": -1.04, "optB88-vdW": -1.39, "HSE06-D3(BJ)": -1.27, "ωB97M-V": -1.16, "spread": "0.35 eV (30%)"}, "vibrations": "calculated", "desorption": {"log10_prefactor_per_second_at_250_C": 19.2, "log10_rate_constant_per_second": {"r²SCAN+rVV10": [6.8, 9.2, 10.8], "rev-vdW-DF2": [8.1, 10.3, 11.7], "optB88-vdW": [4.0, 6.9, 8.8], "HSE06-D3(BJ)": [5.3, 8.0, 9.8], "ωB97M-V": [6.7, 9.1, 10.7], "spread": [4.1, 3.4, 2.9]}}}, "fastest_reaction_by_r²SCAN+rVV10_at_250_C": {"equation": "O–H* + Mo(cht)(CO)₃ → O–Mo(CO)₃(cht·H)*", "doubts": ["Some of these results are doubtful; see the notes after them."], "sort": "addition of the face's O–H to its cht ligand and its Mo", "lengths_at_its_top_Å": {"O–H, parting": 1.39, "H–C, forming": 1.4, "Mo–O, forming": 3.32}, "bader_charge_of_the_gas's_atoms_at_its_end_e": 0.75, "reaction_energy_eV": {"r²SCAN+rVV10": -1.12, "rev-vdW-DF2": -1.01, "optB88-vdW": -1.33, "HSE06-D3(BJ)": -1.15, "ωB97M-V": -1.28, "spread": "0.32 eV (29%)"}, "vibrations": "calculated", "log10_prefactor_per_second_at_250_C": 13.8, "notes_on_the_results": {"doubts": ["By r²SCAN+rVV10 at 250 °C its product mostly falls back, so its rate rests on the assumed further step, and would be higher if that is quicker.", "A path with a saddle 0.14 eV lower was passed over, for its poorer product or its other stages."]}}, "other_reactions": [{"equation": "Mo(cht)(CO)₃ → Mo(cht)(CO)₂* + CO", "r²SCAN+rVV10": {"reaction_energy_with_the_by_product_in_the_gas_eV": 0.73}}]}}, "inhibitor_on_the_clean_surfaces": {"Mo(110)": {"cell": "1.12 nm², 64 atoms before the gas, 3×3 k-points and 540 eV", "whole_molecule": {"held_by": "2 bonds between its O and the face's Mo and 4 bonds between its C and the face's Mo", "shortest_distances_Å": {"its O to the face's Mo": 2.08, "its C to the face's Mo": 2.26}, "its_most_stretched_bond": "C–O, by 18%", "bader_charge_of_the_bound_molecule_e": -1.02, "binding_energy_eV": {"r²SCAN+rVV10": -2.6, "rev-vdW-DF2": -2.31, "optB88-vdW": -2.25, "spread": "0.35 eV (13%)"}, "vibrations": "calculated", "desorption": {"log10_prefactor_per_second_at_250_C": 18.7, "log10_rate_constant_per_second": {"r²SCAN+rVV10": [-12.1, -6.2, -2.2], "rev-vdW-DF2": [-8.6, -3.4, 0.1], "optB88-vdW": [-8.0, -2.9, 0.6], "spread": [4.1, 3.3, 2.8]}}}, "fastest_reaction_by_r²SCAN+rVV10_at_250_C": {"equation": "butanal → C₄H₇O* + H*, by C–H scission", "doubts": ["Some of these results are doubtful; see the notes after them."], "sort": "scission of one of its C–H bonds", "lengths_at_its_top_Å": {"C–H, parting": 1.58}, "bader_charge_of_the_gas's_atoms_at_its_end_e": -1.55, "vibrations": "calculated", "log10_prefactor_per_second_at_250_C": 13.1, "notes_on_the_results": {"doubts": ["By r²SCAN+rVV10 at 250 °C its H could return within a second, so its rate holds only if that H is carried off."]}}}, "SiO₂": {"cell": "1.45 nm², 101 atoms before the gas, 1×1 k-points and 540 eV", "whole_molecule": {"held_by": "2 hydrogen bonds between its O and the face's H", "shortest_distances_Å": {"its O to the face's H": 1.8}, "bader_charge_of_the_bound_molecule_e": 0.05, "binding_energy_eV": {"r²SCAN+rVV10": -1.19, "rev-vdW-DF2": -1.14, "optB88-vdW": -1.36, "HSE06-D3(BJ)": -1.23, "ωB97M-V": -1.19, "spread": "0.22 eV (18%)"}, "vibrations": "calculated", "desorption": {"log10_prefactor_per_second_at_250_C": 18.0, "log10_rate_constant_per_second": {"r²SCAN+rVV10": [5.1, 7.6, 9.2], "rev-vdW-DF2": [5.7, 8.1, 9.6], "optB88-vdW": [3.0, 5.9, 7.8], "HSE06-D3(BJ)": [4.6, 7.2, 8.9], "ωB97M-V": [5.1, 7.6, 9.2], "spread": [2.7, 2.2, 1.8]}}}, "fastest_reaction_by_r²SCAN+rVV10_at_250_C": {"equation": "O–H* + butanal → O–(butanal·H)*", "doubts": ["Some of these results are doubtful; see the notes after them."], "sort": "addition of the face's O–H across its C=O bond", "lengths_at_its_top_Å": {"O–H, parting": 1.63, "H–O, forming": 1.02, "C–O, forming": 2.07}, "bader_charge_of_the_gas's_atoms_at_its_end_e": -0.03, "vibrations": "calculated", "log10_prefactor_per_second_at_250_C": 12.4, "notes_on_the_results": {"doubts": ["By r²SCAN+rVV10 at 250 °C its product mostly falls back, so its rate rests on the assumed further step, and would be higher if that is quicker."]}}, "other_reactions": [{"equation": "butanal → C₄H₈O*, with new covalent bonds"}]}}, "inhibitor_layers": {"Mo(110)": {"form": "a layer of C₄H₇O from butanal, held by O–Mo and C–Mo bonds (butanal → C₄H₇O* + ½ H₂)", "molecules_in_the_cell": 9, "molecules_per_nm2": 5.9, "height_Å": 5.9, "bonds_to_the_face": {"C–Mo": {"for_each_molecule": 2.0, "mean_Å": 2.39}, "O–Mo": {"for_each_molecule": 2.4, "mean_Å": 2.19}}, "share_of_the_face_hidden_from_above": 1.0, "widest_opening_from_above_Å": 0.3, "widest_opening_with_one_missing_Å": 0.4, "energy_of_adding_the_first_eV": {"r²SCAN+rVV10": -2.38, "rev-vdW-DF2": -2.19, "optB88-vdW": -2.13, "spread": "0.25 eV (11%)"}, "loss_by_H₂": {"equation": "C₄H₇O* + H₂ → butanal + H*", "doubts": ["Some of these results are doubtful; see the notes after them."], "reaction_energy_with_the_by_product_in_the_gas_eV": {"r²SCAN+rVV10": 0.95, "rev-vdW-DF2": 0.86, "optB88-vdW": 1.01, "spread": "0.15 eV (16%)"}, "vibrations": "calculated", "log10_rate_per_molecule_per_second": {"r²SCAN+rVV10": [-5.8, -3.7, -2.4], "rev-vdW-DF2": [-6.8, -4.6, -3.1], "optB88-vdW": [-5.5, -3.6, -2.2], "spread": [1.3, 1.0, 0.9]}, "notes_on_the_results": {"doubts": ["Its saddle is very loose, or another motion's.", "This is of H₂'s binding. No bound state of the whole molecule was found.", "The layer is crowded, in that its weakest molecule gains 1.8 eV less than a lone one in r²SCAN+rVV10. Any one molecule's loss can relieve that, so a fast loss may only thin the layer."]}}}, "SiO₂": {"no_layer": "No layer was built, since by r²SCAN+rVV10 the whole molecule leaves within a second even at 100 °C, and no reaction that was found would leave a lasting product within an hour at 1 kPa and up to 400 °C."}}, "precursor_on_a_full_layer": {"Mo(110)": {"cell": "1.54 nm², with 196 atoms in the slab and its layer, 2×2 k-points and a cutoff of 540 eV", "whole_molecule": {"held_by": "no bond or hydrogen bond, going by distances", "shortest_distances_Å": {"its O to an inhibitor's H": 2.53}, "height_of_its_Mo_above_the_undisturbed_layer's_highest_heavy_atom_Å": 2.1, "bader_charge_of_the_bound_molecule_e": -0.05, "binding_energy_eV": {"r²SCAN+rVV10": -0.59, "rev-vdW-DF2": -0.46, "optB88-vdW": -0.71, "spread": "0.25 eV (42%)"}, "vibrations": "estimated", "desorption": {"log10_rate_constant_per_second": {"r²SCAN+rVV10": [12.3, "at once", "at once"], "rev-vdW-DF2": ["at once", "at once", "at once"], "optB88-vdW": [10.8, 12.2, 13.1]}}}}}, "precursor_on_a_layer_with_one_molecule_missing": {"Mo(110)": {"cell": "1.54 nm², with 184 atoms in the slab and its layer, 2×2 k-points and a cutoff of 540 eV", "not_searched": ["The products of scission of its Mo–CO bond didn't keep their bonds as DFT relaxed them."], "whole_molecule": {"held_by": "no bond or hydrogen bond, going by distances", "shortest_distances_Å": {"its Mo to an inhibitor's H": 3.3}, "height_of_its_Mo_above_the_undisturbed_layer's_highest_heavy_atom_Å": 2.2, "bader_charge_of_the_bound_molecule_e": -0.04, "binding_energy_eV": {"r²SCAN+rVV10": -0.66, "rev-vdW-DF2": -0.54, "optB88-vdW": -0.8, "spread": "0.26 eV (39%)"}, "vibrations": "estimated", "desorption": {"log10_prefactor_per_second_at_250_C": 17.9, "log10_rate_constant_per_second": {"r²SCAN+rVV10": [11.3, 12.6, "at once"], "rev-vdW-DF2": [12.8, "at once", "at once"], "optB88-vdW": [9.8, 11.3, 12.4], "spread": [3.0, null, null]}}}, "fastest_reaction_by_r²SCAN+rVV10_at_250_C": {"equation": "[C₄H₇O]* + Mo(cht)(CO)₃ → [C₄H₇O]Mo(cht)(CO)₂* + CO, where the inhibitor's group is in square brackets", "doubts": ["Some of these results are doubtful; see the notes after them."], "sort": "an attack at a lone pair of the inhibitor's O", "lengths_at_its_top_Å": {"Mo–C, parting": 3.42, "Mo–O, forming": 2.07}, "reaction_energy_with_the_by_product_in_the_gas_eV": {"r²SCAN+rVV10": 0.82, "rev-vdW-DF2": 1.31, "optB88-vdW": 1.21, "spread": "0.49 eV (60%)"}, "desorption_barrier_of_the_by_product_eV": {"r²SCAN+rVV10": 0.18, "rev-vdW-DF2": 0.16, "optB88-vdW": 0.23, "spread": "0.07 eV (39%)"}, "vibrations": "estimated", "log10_prefactor_per_second_at_250_C": 10.6, "notes_on_the_results": {"doubts": ["Its saddle wasn't followed down to the reactants and the products."]}}}}, "comparison": {"about": "These are calculated steps on ideal slabs, and no forecast of whether or where a film grows, even where the methods agree. A rule that we built on such steps called 22 of 50 published cases of selective deposition rightly (44%), where always saying “no selectivity” gets 25. What follows comes from the same states as the rates above. The precursor's uptake is how often an empty site gains it for at least a second. Where the bound molecule stays that long, every collision is assumed to count, less any that a calculated saddle before that state turns back. Otherwise it's the collisions times the chance of its likeliest reaction that leaves its central atom there. It has a range where a product can fall back or carry that atom off, or where the whole molecule, if it ignored its neighbours, would fill most sites but leaves within a second, as the further step that uses that state up takes a second or no time. Where r²SCAN+rVV10 has a by-product leave within that second, its calculated exit is the further step, and gives no range. By our own criterion the inhibitor stays where a lone molecule takes the layer's form within 100 s at 100 Pa, and then can't return to the gas within a second. A form that loses an H to a metal, or an acidic one to a bare metallic nitride's N or a metal's adsorbed O (whose hop to the metal is assumed), stays instead unless it's over 0.2 eV uphill in free energy, with that H adsorbed or gone as H₂ at 0.1 Pa, and always where we lack the H's energy. The layer is then taken to be complete, unless heat removes one of its molecules, or takes one over the top of a scission on a metal (other than a β hydrogen's), within a second, which may only thin it, and the precursor then has no rate. Nor has it where a form that wouldn't last crosses such a top, or loses one of two fragments other than H, sooner than it returns to the gas. Otherwise, where no form stays the surface is taken to be clean, though a few molecules may still break there, and where only another form does, whose layer wasn't calculated, the precursor has no rate. A layer is full by our own cut-off on what a further molecule gains, and a missing molecule's site is as it was before the inhibitor came. Further bonds, cross-links and reactions of a molecule's leftover ligands are left out, and only a few sorts of loss were searched. A form that has given off a by-product is assumed not to return, though on a hydroxylated oxide it might, by taking a neighbouring OH's proton.", "the_inhibitor's_fate": {"Mo(110)": {"note": "These leave out its decomposition, which has no calculated rate.", "r²SCAN+rVV10": ["stays unless it decomposes", "stays unless it decomposes", "stays but may not fill its layer"], "rev-vdW-DF2": ["stays but may not fill its layer", "stays but may not fill its layer", "stays but may not fill its layer"], "optB88-vdW": ["stays unless it decomposes", "stays but may not fill its layer", "stays but may not fill its layer"]}, "SiO₂": {"r²SCAN+rVV10": ["reacts too slowly to stay", "reacts too slowly to stay", "reacts too slowly to stay"], "rev-vdW-DF2": ["reacts too slowly to stay", "reacts too slowly to stay", "reacts too slowly to stay"], "optB88-vdW": ["reacts too slowly to stay", "reacts too slowly to stay", "reacts too slowly to stay"], "HSE06-D3(BJ)": ["reacts too slowly to stay", "reacts too slowly to stay", "reacts too slowly to stay"], "ωB97M-V": ["reacts too slowly to stay", "reacts too slowly to stay", "reacts too slowly to stay"]}}, "log10_of_the_precursor's_uptake_on_Mo(110)_over_that_on_SiO₂": {"without the inhibitor": {"r²SCAN+rVV10": [6.4, "5.8 to 8.5", "5.7 to 10.0"], "rev-vdW-DF2": ["5.8 to 7.6", "5.8 to 9.6", "5.7 to 11.0"], "optB88-vdW": ["0.0 to 3.7", "2.8 to 6.5", "3.2 to 8.3"], "spread": [6.4, 3.1, 2.7]}}, "at_250_C": {"the inhibitor": "By r²SCAN+rVV10, on Mo(110) the inhibitor stays unless it decomposes, and on SiO₂ it reacts too slowly to stay. On Mo(110) no rate is given for the layer's loss by heat. The film's own surface is like Mo(110), so in this model further doses of the inhibitor would fare on the film as they do there.", "without the inhibitor": "By r²SCAN+rVV10, on Mo(110) the precursor binds by 5.9 eV and stays, and is assumed to be taken up at every collision, which is an upper limit, as any barrier on its way in is left out. On Mo(110) its bound state already has a bond far longer than in the gas, and so is partly reacted. On SiO₂ the precursor is taken up by reacting (O–H* + Mo(cht)(CO)₃ → O–Mo(CO)₃(cht·H)*), at about 10^-4 s⁻¹, or at about 10^-2 s⁻¹ if that product, which can fall back, is used up at once. On SiO₂ that reaction may have an easier way than the one that is given, so the rate may be too low. Its calculated uptake is at least tenfold faster on Mo(110) by all 3 methods."}}}